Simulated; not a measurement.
{"formula": "Ru", "space_group": "P6_3/mmc", "property": "surface energy and work function", "of": {"face": "(1 0 -1 0)", "termination": "Ru, with 2 Ru at 0.78 Å beneath it as cut"}, "method": {"name": "r²SCAN on a slab", "program": "dft", "known_error": "In our r²SCAN tests, work functions were 0.2 eV too low on average and up to 0.7 (37 faces of 16 crystals), and five elements' mean surface energies within 21% of measurement; compounds' are untested."}, "notes": ["The surface stress is rough: in our test on one face of a metal, it went from 0.8 to 1.9 N/m with the mesh and the thickness.", "The cut breaks 51.6 Ru–Ru (2.66 to 2.69 Å) bonds per nm², for the two new faces together.", "The slab is bare and stoichiometric. A learned potential (PET-OMat) chose its cut and starting positions, from which r²SCAN relaxed it. A reconstruction may have been missed, and no other thickness was tried.", "The remaining notes are on the crystal's structure and ground state.", "A crystal with this formula and space group has been made, but this one began from another, predicted structure, and needn't have the same arrangement of atoms."], "structure": {"cell": {"a": 2.688, "c": 8.652}, "sites": [["Ru", "2a", 0, 0, 0], ["Ru", "2c", "1/3", "2/3", 0.25]], "relaxed_in": "r²SCAN", "starting_structure": "a calculated one from the Alexandria database", "slab": {"atoms": 28, "thickness_A": 16.3, "surface_cell": {"a": 2.69, "b": 8.65, "gamma": 90.0}}}, "values": {"surface_energy_J_per_m2": 2.76, "work_function_eV": 4.82, "tensile_surface_stress_averaged_over_directions_N_per_m": 2.8, "outer_atoms_move_out_from_slab_middle_A": {"Ru": -0.07}}, "measured": ["Measured on Ru (hcp, P63/mmc): work function 5.14 eV (single crystal, (10-10) face)."], "ground_state": {"method": "r²SCAN", "program": "dft", "energy_above_hull_meV_per_atom": 89, "magnetic_order": "none"}, "notes_on_the_results": {"notes": ["The remaining notes are on the crystal's structure and ground state.", "Another structure of this formula, a measured one (COD 9017842) in space group P6_3/mmc too but with its atoms arranged differently, lies 88 meV per atom below the crystal."]}, "run_times": {"this_property": ["The learned potential PET-OMat, first guess at the structure, which DFT may not use (4 atoms): 6 s on 4 vCPUs (AMD EPYC).", "The learned potential PET-OMat, screening and relaxations of candidate slabs, 3 runs (at most 112 atoms): from 39 s (1 face) to 82 s (14 faces) on 16 vCPUs (AMD EPYC), summing to 2.7 min.", "r²SCAN relaxation in a fixed cell (8 atoms, 196 k-points, cell with vacuum, 6 steps): 22 s on 4 vCPUs (AMD EPYC).", "r²SCAN relaxation in a fixed cell, 3 runs (cell with vacuum, 6 steps): from 37 s (28 atoms, 70 k-points) to 1.9 min (56 atoms, 42 k-points) on 16 vCPUs (AMD EPYC), summing to 4.3 min.", "r²SCAN single point, 5 runs: from 7 s (4 atoms, 3,528 k-points) to 2.0 min (8 atoms, 2,436 k-points) on 4 vCPUs (AMD EPYC), summing to 3.6 min.", "r²SCAN single point, 3 runs (cell with vacuum): from 53 s (28 atoms, 147 k-points) to 2.1 min (28 atoms, 126 k-points) on 16 vCPUs (AMD EPYC), summing to 4.8 min.", "Together these used 3.4 vCPU-hours.", "These runs were for 4 cuts of its faces together."]}}